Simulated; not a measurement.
{"formula": "LaBiOSe2", "space_group": "P4/nmm", "property": "band gap", "method": {"name": "HSE06, without phonons or spin–orbit coupling, but for the values that name the coupling", "program": "dft", "known_error": "In our tests on 56 compounds of Tl, Pb or Bi, HSE06 without spin–orbit coupling missed the measured gap by 0.5 eV on average, and was usually too wide."}, "notes": ["HSE06's band edges were sought on its k-mesh, at points where the ground state's bands lie at or near their edges, and where its own levels pointed to a narrower gap. So a place that symmetry doesn't fix is usually taken from those bands, and is only rough.", "The change that spin–orbit coupling makes to the gap is from HSE06 made self-consistent with it.", "The gap with the coupling is the one to compare with measurement.", "In our tests on 16 gaps under 4 eV, HSE06 with the coupling was 0.2 eV narrower than measured on average, and it can be 1 eV narrower in an ionic crystal.", "Coordinates of k are in the reciprocal axes of the conventional cell.", "The remaining notes are on the crystal's structure and ground state.", "The ground state's two gaps alone don't show whether spin–orbit coupling has inverted the bands."], "caution": "Some of these results are doubtful; see the notes after them.", "values": {"band_gap_eV": 1.02, "gap_type": "direct", "valence_top_at": "near k = (0.47, 0, 0)", "conduction_bottom_at": "near k = (0.47, 0, 0)", "least_direct_gap_eV": 1.02, "band_gap_with_spin_orbit_eV": 0.44, "least_direct_gap_with_spin_orbit_eV": 0.44}, "structure": {"origin_choice": 2, "cell": {"a": 4.122, "c": 14.644}, "sites": [["La", "2c", 0.25, 0.25, 0.0829], ["Bi", "2c", 0.25, 0.25, 0.6328], ["O", "2a", 0.75, 0.25, 0], ["Se", "2c", 0.25, 0.25, 0.3978], ["Se", "2c", 0.25, 0.25, 0.8121]], "relaxed_in": "r²SCAN+rVV10", "starting_structure": "a calculated one from the Materials Project"}, "ground_state": {"method": "r²SCAN+rVV10", "program": "dft", "energy_above_hull_meV_per_atom": 0, "band_gap_eV": 0.87, "band_gap_with_spin_orbit_eV": 0.33, "magnetic_order": "none"}, "notes_on_the_results": {"notes": ["In so narrow a gap the coupling may have inverted the bands, which this calculation doesn't check."]}, "run_times": {"this_property": ["HSE06 single point with band energies, 2 runs (10 atoms, bands at 2 k-points): 42 s (50 k-points) and 2.3 min (98 k-points) on 16 vCPUs (AMD EPYC).", "HSE06+SOC single point with band energies (10 atoms, 50 k-points, bands at 1 k-point): 2.7 min on 32 vCPUs (AMD EPYC).", "Together these used 2.3 vCPU-hours."]}}